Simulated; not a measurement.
{"step": "H in the O vacancy + H on a nearby anion → the vacancy + H₂, in a cell of charge +2", "site": "a vacancy of O", "place": "2.0 Å into the amorphous HfO₂ from interface 1, amorphous In₂O₃ under amorphous HfO₂", "stack": "amorphous HfO₂ on amorphous In₂O₃", "series": ["the reactions of one O vacancy (at O224, a vacancy of O) in a stack of amorphous HfO₂ on amorphous In₂O₃, by the reagent", "the step H in the O vacancy + H on a nearby anion → the vacancy + H₂, in a cell of charge +2, at the O vacancy of amorphous HfO₂ in a stack of amorphous HfO₂ on amorphous In₂O₃, by its depth at interface 1, amorphous In₂O₃ under amorphous HfO₂"], "model": "The clean cell has 250 atoms and is 11.0 × 11.0 Å in the plane. It repeats 14 Å of amorphous In₂O₃ and 12 Å of amorphous HfO₂, with no vacuum. The periodic stack has 14 Å of amorphous In₂O₃ and 12 Å of amorphous HfO₂, with two abrupt interfaces and no hydrogen. Both glasses were melted and quenched together, with walls to keep their cations from mixing, on the learned potential NEP89, and then annealed on the learned potential PET-MAD, while a restraint kept the layers from polarising along the normal. This one was chosen from 8 that r²SCAN relaxed, by their energies, gaps, built-in fields and odd coordinations. r²SCAN aged it by keeping whichever of 420 local disturbances lowered it without ordering the glass further, and relaxed its atoms and its period at a fixed area. It is one model of many possible local structures.", "method": "Plane-wave PAW DFT in our DFT code, with waves that fade out about a cutoff of 510 eV and end at 561, the one k-point (¼, ¼, ¼) and 0.01 eV of Gaussian smearing. A model of springs sketched routes for this step, with its possible partners and the sides from which they meet. A learned potential followed those, and proposed 2 routes. The meta-GGA r²SCAN took a single point at each one's top, and relaxed the ends of each, with all atoms free in a fixed lattice. It ran a climbing-image nudged elastic band of five inner images on 1 of them. The screened hybrid HSE06 then relaxed that route's ends and band again. The values in the double range-separated hybrid HISS are single points on HSE06's structures. A charge's periodic images are removed by this study's own solution of Komsa and Pasquarello's model for layered dielectrics. A band edge is the bulk's in the same functional, lined up by the potential in its layer. Every functional's start, top and end were solved with a search for lower electronic states. This is one step at one site of one model, and another mechanism can be lower. The energies have no vibrations, tunnelling or temperature.", "known_errors": "Against 10 measured activation energies of H₂'s reaction with dangling bonds and of the H's loss, with zero-point terms, HSE06 was 0.35 eV off on average (16% of their size). That missed our marks, but beat predicting no change between like cases. The others' mean misses were: HISS 0.36 eV (17%), r²SCAN 0.39 eV (18%). At the Si and Ge of a channel, its barriers counted from H₂ in the gas were on average 0.33 eV too low (21%), and its energies to free an H atom 0.48 eV too high (18%). Some of the measured barriers count from H₂ dissolved in the oxide, which could move that first error by 0.1 eV (6%) either way. Those are all in Si, SiGe, SiC or SiO₂, and no other material's, passivant's or step's energy was checked. In 162 cases drawn at random, a wider search from another seed found a top over 0.1 eV lower in r²SCAN for 11, by up to 1.05 eV (65% of its barrier). In 124 cases, VASP's r²SCAN barrier on the same structures differed by 0.01 eV on average (0.9%).", "notes": ["In HSE06 and r²SCAN the end's H₂ is stretched, so it is bound to the site and not free.", "In HSE06 and r²SCAN the end lies under 0.03 eV below the top, and so is hardly a minimum."], "conventions": "The reaction energy is the end's less the start's. Each is this route's own local minimum, with the reactants or the products side by side, and their lowest form can lie well under it. Atoms keep their numbers in the clean stack, but for added ones and the site's own H, which follow those, and z runs across the layers. Each near atom is given in one periodic image, so a bond may cross the cell's edge. An IAO charge is an atom's charge in our DFT code's intrinsic atomic orbitals. This thin cell's gap is wider than the bulk's, so it can hold a carrier on atoms that it would leave in a thick layer.", "bonds_in_HSE06": {"broken": ["In31–H251", "O129–Hf147", "Hf149–H251", "O197–H252"], "formed": ["In31–O218", "O129–Hf131", "Hf149–O219", "Hf169–O183", "H251–H252"]}, "barrier_eV": {"HSE06": 1.03, "HISS": 1.14, "r²SCAN": 0.88}, "reverse_barrier_eV": {"HSE06": 0.01, "HISS": 0.03, "r²SCAN": 0.01}, "reaction_energy_eV": {"HSE06": 1.02, "HISS": 1.11, "r²SCAN": 0.87}, "agreement_of_the_functionals": {"spread_of_the_barrier": "0.26 eV, or 25% of HSE06's barrier", "all_give_the_reaction_energy_one_sign": true}, "paths": {"HSE06": {"distance_along_it_angstrom": [0.0, 0.52, 1.3, 2.03, 2.6, 3.17, 3.5], "uncorrected_energy_eV": [0.0, 0.04, 0.11, 0.18, 0.43, 1.04, 1.02], "lengths_angstrom": {"In31–O218": [3.08, 3.02, 2.95, 2.63, 2.37, 2.3, 2.31], "In31–H251": [1.9, 1.89, 1.86, 1.9, 2.08, 2.39, 2.45], "O129–Hf131": [3.06, 2.8, 2.28, 2.2, 2.16, 2.13, 2.13], "O129–Hf147": [2.18, 2.27, 2.79, 2.92, 2.99, 3.02, 3.03], "Hf139–H251": [3.32, 3.28, 3.23, 3.17, 3.22, 3.19, 3.34], "Hf145–H251": [2.51, 2.51, 2.57, 2.37, 2.24, 2.32, 2.39], "Hf149–O219": [3.08, 2.89, 2.73, 2.87, 2.8, 2.79, 2.73], "Hf149–H251": [2.22, 2.25, 2.23, 2.47, 2.65, 2.69, 2.61], "Hf169–O183": [3.15, 2.98, 2.8, 2.68, 2.6, 2.54, 2.47], "O197–H252": [0.96, 0.96, 0.97, 0.96, 0.99, 1.47, 1.69], "H251–H252": [1.99, 1.98, 2.09, 1.79, 1.42, 0.85, 0.79]}}, "r²SCAN": {"distance_along_it_angstrom": [0.0, 0.5, 1.03, 1.59, 2.04, 2.57, 2.91], "uncorrected_energy_eV": [0.0, 0.04, 0.11, 0.2, 0.41, 0.88, 0.87], "lengths_angstrom": {"In31–O218": [3.08, 2.98, 2.86, 2.56, 2.38, 2.32, 2.33], "In31–H251": [1.89, 1.89, 1.89, 1.91, 2.08, 2.35, 2.43], "O129–Hf131": [3.01, 2.78, 2.41, 2.22, 2.18, 2.15, 2.14], "O129–Hf147": [2.18, 2.26, 2.55, 2.83, 2.9, 2.93, 2.95], "Hf139–H251": [3.31, 3.25, 3.19, 3.15, 3.18, 3.16, 3.32], "Hf145–H251": [2.53, 2.49, 2.48, 2.34, 2.27, 2.34, 2.41], "Hf149–O219": [3.07, 2.89, 2.81, 2.8, 2.76, 2.72, 2.7], "Hf149–H251": [2.21, 2.27, 2.33, 2.53, 2.64, 2.67, 2.59], "Hf169–O183": [3.13, 2.94, 2.72, 2.58, 2.52, 2.45, 2.41], "O197–H252": [0.96, 0.97, 0.97, 0.97, 1.0, 1.47, 1.7], "H251–H252": [1.97, 1.94, 1.9, 1.7, 1.37, 0.85, 0.79]}}}, "hydrogen's_vibrations_in_r²SCAN": {"moving_atoms_with_all_others_held": ["H251", "H252"], "harmonic_modes_per_cm": {"start": [538, 783, 854, 989, 1338, 3627], "top": [272, 583, 694, 1164, 1215, 2696], "end": [391, 549, 644, 914, 1045, 3602]}, "note": "The top's unstable mode needs atoms that are held here, so it isn't among these, and the top's zero-point term keeps a mode too many.", "zero_point_energy_to_add_eV": {"barrier": {"H": -0.093, "D": -0.066}, "reverse_barrier": {"H": -0.032, "D": -0.023}, "reaction_energy": {"H": -0.061, "D": -0.043}}}, "rates": {"about": "Estimates as (kT/h) exp(−barrier/kT), with any zero-point term above, and with no entropy or tunnelling. They are for atoms that already lie as at that end, so the supply of a reactant isn't in them. A barrier under 0.15 eV has none, nor has a path with no top between its ends, or an end that is held or that lies over a dip. The isotope ratio is from the harmonic partition functions of the modes above. An error of 0.1 eV is a factor of 18 at 125 °C, and of 6 at 400 °C.", "forward at 125 °C": {"log10_per_second": {"HSE06": 1.1, "HISS": -0.3, "r²SCAN": 3.0}, "spread_in_decades": 3.3, "rate_over_that_with_D_for_every_moving_H": 1.9}, "forward at 400 °C": {"log10_per_second": {"HSE06": 6.1, "HISS": 5.3, "r²SCAN": 7.3}, "spread_in_decades": 2.0, "rate_over_that_with_D_for_every_moving_H": 1.4}}, "electrons_in_HSE06": {"gap of amorphous In₂O₃, eV": 2.04, "start": {"iao_charges": {"H251": -0.27, "H252": 0.38, "Hf145": 1.57, "In31": 1.05, "Hf139": 1.65, "Hf149": 1.49, "O197": -0.73}}, "top": {"iao_charges": {"H251": -0.17, "H252": 0.19, "Hf145": 1.56, "In31": 1.16, "Hf139": 1.64, "Hf149": 1.52, "O197": -0.76}}, "end": {"iao_charges": {"H251": -0.09, "H252": 0.14, "Hf145": 1.57, "In31": 1.17, "Hf139": 1.62, "Hf149": 1.52, "O197": -0.76}}}, "ends_in_HSE06": {"start": [{"atom": "H251", "bonds_angstrom": {"In31": 1.895, "Hf149": 2.22}, "bond_angles_degrees": [94.6]}, {"atom": "H252", "bonds_angstrom": {"O197": 0.961}}, {"atom": "Hf145", "bonds_angstrom": {"O207": 1.991, "O231": 2.004, "O204": 2.013, "O191": 2.021, "O68": 2.242}}, {"atom": "In31", "bonds_angstrom": {"H251": 1.895, "O237": 2.042, "O56": 2.083, "O190": 2.088, "O191": 2.125}}, {"atom": "Hf139", "bonds_angstrom": {"O237": 1.999, "O107": 2.039, "O113": 2.047, "O197": 2.095, "O220": 2.326, "O243": 2.356, "O250": 2.586}}, {"atom": "Hf149", "bonds_angstrom": {"O190": 1.992, "O93": 2.009, "O243": 2.033, "O95": 2.087, "O218": 2.168, "H251": 2.22}}, {"atom": "O197", "bonds_angstrom": {"H252": 0.961, "Hf139": 2.095, "Hf141": 2.185}, "bond_angles_degrees": [108.4, 113.7, 115.7]}], "end": [{"atom": "H251", "bonds_angstrom": {"H252": 0.788, "Hf145": 2.386}, "bond_angles_degrees": [96.4]}, {"atom": "H252", "bonds_angstrom": {"H251": 0.788}}, {"atom": "Hf145", "bonds_angstrom": {"O207": 1.976, "O231": 2.008, "O204": 2.027, "O191": 2.029, "O68": 2.207, "H251": 2.386}}, {"atom": "In31", "bonds_angstrom": {"O56": 2.05, "O237": 2.054, "O190": 2.115, "O191": 2.144, "O218": 2.306}}, {"atom": "Hf139", "bonds_angstrom": {"O197": 2.002, "O237": 2.026, "O107": 2.03, "O113": 2.073, "O250": 2.449, "O243": 2.488, "O220": 2.544}}, {"atom": "Hf149", "bonds_angstrom": {"O243": 1.976, "O93": 2.01, "O190": 2.027, "O95": 2.098, "O218": 2.162, "O219": 2.732}}, {"atom": "O197", "bonds_angstrom": {"Hf141": 1.998, "Hf139": 2.002}, "bond_angles_degrees": [112.6]}]}, "near_atoms_in_HSE06_angstrom": {"start": {"H252": [0.52, -0.54, 0.01], "H251": [-1.14, 0.56, 0.1], "O197": [0.97, -0.92, -0.75], "O204": [1.49, 1.44, 1.09], "O243": [-1.45, -2.01, -0.31], "Hf145": [0.35, 2.56, -0.14], "Hf139": [-0.27, -1.57, -2.3], "In31": [-2.37, 1.06, -1.26], "O237": [-1.64, -0.18, -2.72], "Hf149": [-2.51, -0.92, 1.04], "O191": [-0.9, 2.53, -1.72], "O95": [-1.48, -0.27, 2.73], "O218": [-3.36, 0.98, 1.65], "Hf141": [2.35, -2.45, -0.03], "O207": [-1.07, 2.83, 1.23], "Hf134": [1.84, 0.35, 2.75], "O68": [2.28, 2.11, -1.18], "O183": [2.64, -0.86, 1.13], "O107": [1.21, -0.63, -3.34], "Hf166": [3.43, 0.82, 0.17], "O190": [-3.62, -0.46, -0.55], "Hf132": [-1.78, 1.8, 3.02], "O245": [0.99, -3.96, 0.27], "O250": [1.75, -3.15, -1.95], "O113": [-0.85, -3.54, -2.3], "O174": [3.88, -0.11, -1.62], "O219": [-1.6, -2.95, 3.16], "O231": [1.24, 4.35, -0.13], "O56": [-4.09, 2.22, -1.24], "O220": [-1.02, -1.93, -4.48], "O93": [-4.08, -1.95, 1.75], "Hf131": [-4.56, 2.52, 1.09], "O235": [-2.9, -4.24, 1.04], "O185": [-4.55, -0.34, -3.03], "O129": [5.18, -0.22, 0.6], "Hf147": [-5.34, -1.32, -1.22], "Hf169": [5.41, -0.67, 2.61]}, "top, those over 0.1 Å from the start": {"H252": [0.0, 0.0, 0.0], "H251": [-0.62, 0.53, 0.23], "O197": [0.99, -0.93, -0.56], "O204": [1.59, 1.48, 1.12], "O243": [-1.52, -2.05, -0.18], "Hf139": [-0.11, -1.54, -2.15], "In31": [-2.51, 1.02, -1.16], "O237": [-1.59, -0.22, -2.52], "Hf149": [-2.63, -1.04, 1.1], "O191": [-0.99, 2.46, -1.58], "O95": [-1.67, -0.26, 2.79], "O218": [-2.87, 1.1, 1.12], "Hf141": [2.33, -2.33, 0.03], "O207": [-0.9, 2.9, 1.32], "O183": [3.08, -0.82, 1.23], "Hf166": [3.53, 0.97, 0.24], "O190": [-3.72, -0.62, -0.56], "O250": [1.8, -3.06, -1.92], "O174": [4.03, -0.06, -1.49], "O219": [-1.73, -2.86, 3.01], "O56": [-4.19, 2.19, -1.29], "O93": [-4.29, -1.96, 1.75], "Hf131": [-4.59, 2.4, 1.08], "O235": [-3.01, -4.28, 0.99], "O129": [5.48, 0.49, 0.89], "Hf147": [-5.33, -1.46, -1.41], "Hf169": [5.22, -0.65, 2.59]}, "end, those over 0.1 Å from the start": {"H252": [-0.16, 0.07, 0.13], "H251": [-0.71, 0.56, 0.4], "O197": [1.02, -0.94, -0.56], "O204": [1.58, 1.47, 1.11], "O243": [-1.52, -2.05, -0.16], "Hf139": [-0.08, -1.53, -2.13], "In31": [-2.54, 1.0, -1.17], "O237": [-1.58, -0.23, -2.52], "Hf149": [-2.64, -1.05, 1.12], "O191": [-0.99, 2.43, -1.56], "O95": [-1.68, -0.25, 2.8], "O218": [-2.86, 1.1, 1.11], "Hf141": [2.33, -2.32, 0.03], "O207": [-0.9, 2.9, 1.32], "O183": [3.11, -0.82, 1.24], "O107": [1.28, -0.57, -3.3], "Hf166": [3.53, 0.98, 0.24], "O190": [-3.73, -0.64, -0.54], "O250": [1.81, -3.07, -1.93], "O113": [-0.78, -3.48, -2.24], "O174": [4.02, -0.06, -1.49], "O219": [-1.75, -2.84, 2.98], "O56": [-4.2, 2.19, -1.29], "O93": [-4.31, -1.97, 1.76], "Hf131": [-4.58, 2.4, 1.07], "O235": [-3.02, -4.28, 0.98], "O129": [5.48, 0.5, 0.89], "Hf147": [-5.33, -1.46, -1.41], "Hf169": [5.19, -0.65, 2.57]}}, "in_a_second_code_eV": {"about": "r²SCAN single points on the same structures, over the start and uncorrected.", "VASP 6.6.1": {"top": 0.85, "end": 0.84}, "our DFT code": {"top": 0.88, "end": 0.87}}, "run_times": ["r²SCAN relaxation in our DFT code (250 atoms): 114 s on 16 vCPUs (AMD EPYC).", "r²SCAN single point with a search for lower states in our DFT code, 4 runs (250 to 251 atoms): 163 to 266 s each on 32 vCPUs (AMD EPYC, Intel Xeon).", "searches for saddles and their ends with a learned potential, and not DFT (251 atoms): 31 s on one shared H100.", "r²SCAN single point in our DFT code, 2 runs (251 atoms): 94 to 131 s each on 16 vCPUs (AMD EPYC, Intel Xeon).", "r²SCAN relaxation of a reaction's end in our DFT code, 4 runs (251 atoms): 204 to 455 s each on 16 vCPUs (AMD EPYC, Intel Xeon).", "r²SCAN elastic band in our DFT code (251 atoms): 694 s on 32 vCPUs (AMD EPYC).", "HSE06 relaxation in our DFT code (250 atoms): 29 s on one H200.", "HSE06 single point with a search for lower states in our DFT code, 4 runs (250 to 251 atoms): 55 to 57 s each on one H200.", "HSE06 relaxation of a reaction's end in our DFT code, 2 runs (251 atoms): 22 to 26 s each on one H200.", "HSE06 elastic band in our DFT code (251 atoms): 162 s on one H200.", "HISS single point with a search for lower states in our DFT code, 4 runs (250 to 251 atoms): 76 to 110 s each on one H200.", "r²SCAN displacements of hydrogen in our DFT code, 3 runs (251 atoms): 446 to 1,112 s each on 16 vCPUs (AMD EPYC, Intel Xeon)."]}